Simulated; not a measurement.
{"film": "amorphous In–Ga–Zn oxide (In:Ga:Zn = 5:1:6)", "defect": "an added O₂ molecule", "series": "O₂ molecules in amorphous In–Ga–Zn oxide (In:Ga:Zn = 5:1:6), from site to site", "method": "Plane-wave PAW DFT in our DFT code, at the one k-point (¼, ¼, ¼) and at the film's own fixed lattice. r²SCAN found the structures, with the middle of a smooth cutoff at 330 eV in the searches and then at 540 eV. HSE06, DD-PBE0 and HISS are single points at those structures, at 510 eV. DD-PBE0 has 1/ε∞ = 0.256 of exact exchange, by the film's calculated ε∞, and HISS is a double range-separated hybrid. An even number of electrons was relaxed without spin, and then tested for a lower magnetic state in r²SCAN, but not in the hybrids. \"HSE06, relaxed\" is no single point, but has each structure converged again in HSE06. At each charge DFT relaxed starting structures about the site. Where a first round of those gave a form of the wanted sort, with an even number of electrons, a learned potential proposed more. The lowest form of that sort was taken, which needn't be the lowest in the cell. Where hops were searched, it then settled, step by step, into any lower minimum that it reaches with its charge kept, either over less than 0.2 eV or, if that minimum is no hop away, by a way no higher than its lowest hop. The film wasn't annealed about it. The two added O stay bonded: as a molecule at 0, a superoxide at −1 and a peroxide at −2. Unlike other even forms, the molecule was relaxed with spin, as a triplet, and has to keep at least 1.4 of its spin of 2 on its own atoms. Two separate added O may lie lower, and so may the charge −4, as two oxide ions. The first starts lay within about 3.5 Å of the chosen O, and were followed wherever they relaxed to. No dispersion correction was added, which would lower a molecule's energy in the film. Its turning and rattling are treated as harmonic vibrations, which is crude in a wide void. A formation energy has the Fermi level at the same method's conduction edge, counts O from ½O₂ at rest, and has Kumagai and Oba's correction for a charge's images. A level (q/q′) is the Fermi level at which those charges' lowest forms tie. Unless they say otherwise, levels are counted from the same method's conduction edge in the perfect cell, with its atoms at rest, so a positive one is in the band. The valence edge is that cell's highest filled level, and a level under it means that the holes would rather be in the band. Two charges' forms may lie at different places, and what is calculated from both then includes the energy of that move. The edges are from a 2×2×2 mesh through Γ. Electrons that spread over more than a quarter of the atoms are the band's, and give no value. Atoms' charges and spins, lengths and harmonic wavenumbers are r²SCAN's, the last with all but the defect's own atoms held. A free energy adds the ideal gases, those atoms' modes and an O₂'s spin states, less the chosen O's three modes for each O of the film that those atoms include or replace, and no other change in the film's vibrations or edges. To see whether the glass itself had relaxed, each of r²SCAN's forms was undone and relaxed, which can miss a gain. A form one hop away wasn't, and may include one. It's the end of a hop that was recorded, and others may end lower. In, Ga and Zn count as bonded to O, F or N within 2.65, 2.35 and 2.5 Å, and to Cl within 0.35 more. Two anions are bonded within 2.1 Å, or 2.3 with Cl. A metal's count of O leaves out an added O₂. Its bond to O is broken or made if it passes that length by 0.15 Å on both sides. Coordinates are in Å from the middle of the defect's anions, or from the O that has most of a lone hole, as are a form's distances to the chosen site and to other forms. The film's change leaves out any atom that is added or taken out, with its bonds.", "film's_making": "The film is modelled by 7 cubic, periodic and stoichiometric cells of 162 atoms, with no surface and no hydrogen of their own. A learned potential cooled each from a melt, at 10 K/ps from 1,900 to 700 K, at no pressure. 1 more of this film's cells was dropped for beginning to crystallise. r²SCAN relaxed the cells to zero pressure, though a cube keeps a shear stress of about 1 GPa, and aged them: it put a vacancy (neutral, and +2) or a proton at each O, or a hydride beside each metal atom, relaxed, undid that and relaxed again, and kept any form that was over 0.04 eV lower with no O–O or metal–metal bond. A wider search can still find lower ones. A sputtered or ALD film isn't made so, and its structure may differ.", "known_errors": "At 30 sites of ten such defects in three compositions, r²SCAN's search was repeated with up to twice the starts and other random shakes. Of their 55 forms, 51 kept their energy within 0.05 eV. The other four differed by 0.3 to 0.5 eV (20 to 35% of r²SCAN's mean gap), two each way, so a search can miss a lower form. In cells four times as large, relaxed again in r²SCAN at the lower cutoff and with no new search, 55 formation energies moved by 0.13 eV, and 39 levels by 0.12 (root mean squares; both about 9% of that gap). Those of charged added O, of two holes and of two trapped electrons moved by up to 0.5. At the same structures, 16 r²SCAN levels differed in VASP by 0.04 eV, and 47 formation energies by 0.08 (root mean squares; 3 and 6% of that gap). From each method's conduction edge, 27 two-electron levels of added O, and of N, F or Cl in an O's place, lay on average 0.60 eV higher in r²SCAN than in the RPA with G₀W₀'s edge, and 0.42 higher in HSE06 (20 and 14% of G₀W₀'s gap). DD-PBE0's and HISS's differed from the RPA's by 2 and 4% of it (root mean squares).", "lab_check": "No energy or level of this defect in an amorphous film was compared with a measurement, so those and their trends with composition are unchecked. We found no sound measured energy of a peroxide of In, Ga or Zn. In crystals, the enthalpies of making Li₂O₂, SrO₂ and BaO₂ from their metals' oxides and O₂ were compared with measured ones, at 298 K and with r²SCAN's harmonic modes. HSE06's were too high by 0.29 eV for each added O (a root mean square; 49% of their size), which misses our bar of 0.2 eV, DD-PBE0's by 49%, HISS's by 41% and r²SCAN's by 27%. HSE06's changes between metals were off by 17% of the measured changes, within our bar of 50%. HSE06's gap of amorphous InGaZnO₄ is 21% under measured ones, and DD-PBE0's and HISS's are 8 to 9% over.", "cell": {"atoms": "In30 Ga6 Zn36 O90", "side_Å": 12.75, "film's_density_g/cm³": 6.14}, "site": "cell 6, site 85, an O that was chosen beside its cell's widest void", "cell's_gap_eV": {"r²SCAN": 1.11, "HSE06": 2.22, "DD-PBE0": 2.97, "HISS": 3.1, "HSE06, relaxed": 2.29}, "calculated_static_permittivity_in_the_correction": 13.6, "charges": [{"charge": "0", "starting_structures": "28, of which 4 shared their charge with a band, or had another spin on the molecule", "it_is": "a triplet O₂ molecule", "bonds": ["O–O at 1.209 Å"], "its_anions": [{"atom": "O", "its_metals_(and_how_many_O_each_has)": "none", "Bader_charge_e": -0.04, "spin": 0.91}, {"atom": "O", "its_metals_(and_how_many_O_each_has)": "In at 2.60 Å (5 O)", "Bader_charge_e": -0.12, "spin": 0.86}], "from_the_chosen_site_Å": 2.89, "film's_change": {"furthest_move": "O by 0.24 Å"}, "atoms_within_3.5_Å_xyz": "O -0.27 0.51 0.20; O 0.27 -0.51 -0.20; O 2.13 -0.08 1.55; O -0.49 0.10 -2.63; O -1.27 -0.78 2.30; Zn 0.60 -0.07 2.74; O -1.79 -2.08 -0.76; In 1.46 -0.55 -2.51; Zn -1.43 -2.33 1.21; O 0.36 2.98 0.16; Zn -2.47 0.56 1.63; O -2.45 1.91 0.11; O 2.22 -1.99 -1.08; Zn 2.01 2.41 -0.55; Ga 2.88 -1.43 0.59; O 2.59 1.10 -1.90; Ga -1.31 3.08 -0.63", "its_own_atoms'_wavenumbers_cm⁻¹": [1528, 228, 207, 196, 155, 107], "formation_energy_eV": {"r²SCAN": 0.82, "HSE06": 1.3, "DD-PBE0": 1.28, "HISS": 1.21, "HSE06, relaxed": 1.28}, "to_add_for_a_free_energy_eV": {"against": "0.2 bar of O₂", "100 °C": 0.65, "250 °C": 0.89}}, {"charge": "−1", "starting_structures": "14", "it_is": "a superoxide ion", "bonds": ["O–O at 1.334 Å"], "its_anions": [{"atom": "O", "its_metals_(and_how_many_O_each_has)": "Zn at 2.07 Å (3 O), In at 2.42 Å (4 O)", "Bader_charge_e": -0.48, "spin": 0.34}, {"atom": "O", "its_metals_(and_how_many_O_each_has)": "In at 2.34 Å (5 O), In at 2.52 Å (5 O)", "Bader_charge_e": -0.35, "spin": 0.53}], "from_the_chosen_site_Å": 3.38, "film's_change": {"furthest_move": "O by 0.90 Å", "move_over_0.5_Å": "2 O", "bonds_broken": "2 In–O and 1 Zn–O", "bonds_made": "3 In–O"}, "its_own_atoms'_wavenumbers_cm⁻¹": [1104, 418, 308, 257, 248, 187], "highest_filled_Kohn–Sham_level,_where_it's_over_the_valence_edge_and_lies_at_the_defect,_from_the_conduction_edge_eV": {"HSE06, relaxed": -1.97}, "formation_energy_eV": {"r²SCAN": 0.4, "HSE06": 0.64, "DD-PBE0": 0.29, "HISS": -0.02, "HSE06, relaxed": 0.59}, "of_which_the_images'_correction_in_r²SCAN_eV": 0.1, "to_add_for_a_free_energy_eV": {"against": "0.2 bar of O₂", "100 °C": 0.72}}, {"charge": "−2", "starting_structures": "40", "it_is": "a peroxide ion", "bonds": ["O–O at 1.486 Å"], "its_anions": [{"atom": "O", "its_metals_(and_how_many_O_each_has)": "Zn at 1.97 Å (3 O), In at 2.28 Å (4 O)", "Bader_charge_e": -0.73}, {"atom": "O", "its_metals_(and_how_many_O_each_has)": "In at 2.19 Å (5 O), In at 2.27 Å (5 O)", "Bader_charge_e": -0.69}], "from_the_chosen_site_Å": 3.39, "film's_change": {"furthest_move": "O by 1.02 Å", "move_over_0.5_Å": "3 O", "bonds_broken": "2 In–O and 1 Zn–O", "bonds_made": "3 In–O"}, "its_own_atoms'_wavenumbers_cm⁻¹": [853, 490, 431, 301, 294, 237], "highest_filled_Kohn–Sham_level,_where_it's_over_the_valence_edge_and_lies_at_the_defect,_from_the_conduction_edge_eV": {"r²SCAN": -0.2, "HSE06": -1.35, "DD-PBE0": -2.11, "HISS": -2.38}, "formation_energy_eV": {"r²SCAN": 0.37, "HSE06": 0.45, "DD-PBE0": -0.23, "HISS": -0.59}, "of_which_the_images'_correction_in_r²SCAN_eV": 0.44, "to_add_for_a_free_energy_eV": {"against": "0.2 bar of O₂", "100 °C": 0.76}}], "between_the_charges'_forms_in_r²SCAN_Å": {"0 and −1": 6.2, "0 and −2": 6.2, "−1 and −2": 0.1}, "levels_from_the_conduction_edge_eV": {"(0/−2)": {"r²SCAN": -0.22, "HSE06": -0.43, "DD-PBE0": -0.76, "HISS": -0.9}, "(0/−1)": {"r²SCAN": -0.41, "HSE06": -0.66, "DD-PBE0": -0.99, "HISS": -1.23, "HSE06, relaxed": -0.69}, "(−1/−2)": {"r²SCAN": -0.03, "HSE06": -0.19, "DD-PBE0": -0.52, "HISS": -0.57}}, "correlation_energy_U,_the_second_electron's_level_less_the_first's_eV": {"r²SCAN": 0.38, "HSE06": 0.47, "DD-PBE0": 0.48, "HISS": 0.66}, "stablest_of_these_charges_at_the_conduction_edge,_before_any_hop": {"r²SCAN": "−2", "HSE06": "−2", "DD-PBE0": "−2", "HISS": "−2"}, "those_methods_agree_on_it": true, "notes": ["At charge −2, in r²SCAN, the highest filled level lies over the conduction edge or within 0.3 eV of it, so in a larger cell the band may take its electrons.", "At charge −2, relaxing in HSE06 led to another structure, with a move of 0.6 Å, so that has no value."], "note_on_the_runs": "A run of rough relaxations has up to four, with the time of all and the steps of the longest.", "run_times": ["rough r²SCAN relaxations of a search, in our DFT code, 8 runs (162 to 164 atoms): 48 to 5,168 s each on 8 vCPUs (AMD EPYC, Intel Xeon).", "rough r²SCAN relaxations of a search, in our DFT code, 27 runs (162 to 164 atoms): 123 to 3,082 s each on 4 vCPUs (AMD EPYC, Intel Xeon).", "relaxations with a learned potential, and not DFT, 2 runs (164 atoms): 7 to 8 s each on one shared H100.", "r²SCAN relaxation and single point, in our DFT code (164 atoms): 1,232 s on 16 vCPUs (Intel Xeon).", "single points in HSE06, DD-PBE0, HISS, with the search for lower states, in our DFT code, 3 runs (164 atoms): 38 to 190 s each on one H100.", "HSE06 relaxation and single point, in our DFT code, 3 runs (164 atoms): 24 to 105 s each on one H100.", "r²SCAN force constants by finite differences, in our DFT code, 4 runs (162 to 164 atoms): 189 to 2,391 s each on 8 vCPUs (AMD EPYC, Intel Xeon).", "r²SCAN relaxation and single point, in our DFT code, 3 runs (162 to 164 atoms): 205 to 442 s each on 8 vCPUs (AMD EPYC, Intel Xeon).", "the molecule O₂ in each method, in our DFT code (2 atoms): 66 s on one H200.", "single points in HSE06, DD-PBE0, HISS, with the search for lower states, in our DFT code (162 atoms): 60 s on one H200.", "HSE06 relaxation and single point, in our DFT code (162 atoms): 27 s on one H200.", "single points in r²SCAN, HSE06, DD-PBE0, HISS, with the search for lower states, in our DFT code (162 atoms): 116 s on one H200.", "single points in HSE06, with the search for lower states, in our DFT code (162 atoms): 39 s on one H200."]}